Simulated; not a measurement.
{"series": "Ions by the loss of Cl from HfClₙ, in the gas", "what_changes": "the number of Cl ligands, n", "about": "These values are gathered from the members' own records, and the series may have further members that aren't given here. A pair of members is compared in the methods that have both. The methods disagree on it if two put it in opposite orders, each by more than any stated margin, and it's otherwise too close to tell if one is within that margin. Signs are counted likewise. A percentage is null where the mean size is within the margin. Agreement between methods doesn't show that they're right.", "quantities": [{"quantity": "the threshold at 0 K of dissociative attachment, with the electron on what is lost, in eV", "methods_and_checks": ["A threshold is the least energy that an electron has to bring for the parts at rest, with no barrier or resonance calculated, and a negative one means that the step gives out energy. Single points in PySCF, in a triple-zeta basis with diffuse functions (quadruple zeta for CCSD(T)), on ωB97X-D3(BJ) structures, with a shared spin–orbit shift and, unless the value is vertical, zero-point energy. A member may never have been made. Each ion has the lowest form that any start reached. Other isomers weren't searched for, and may lie lower. Thresholds of attachment aren't checked against measurements."], "members": [{"member": "e⁻ + HfCl → Hf + Cl⁻", "note": "In the reference determinant of B2GP-PLYP-D3(BJ), HfCl is a mixture of spins (⟨S²⟩ is 0.90, against 0.75 for a pure doublet), which makes B2GP-PLYP-D3(BJ) less sure. One determinant may give only part of the spin–orbit lowering of the free Hf, so thresholds that produce it may be too high.", "ωB97M-V": 1.49, "PBE0-D3(BJ)": 1.52, "r²SCAN-D4": 1.54, "B2GP-PLYP-D3(BJ)": 1.57, "CCSD(T)": 1.59}, {"member": "e⁻ + HfCl2 → HfCl + Cl⁻", "note": "In the reference determinant of CCSD(T), HfCl2 is a mixture of spins (⟨S²⟩ is 0.51, against 0.00 for a pure singlet), which makes CCSD(T) and B2GP-PLYP-D3(BJ) less sure. In the reference determinant of B2GP-PLYP-D3(BJ), HfCl is a mixture of spins (⟨S²⟩ is 0.90, against 0.75 for a pure doublet), which makes B2GP-PLYP-D3(BJ) less sure.", "ωB97M-V": 1.67, "PBE0-D3(BJ)": 1.73, "r²SCAN-D4": 1.83, "B2GP-PLYP-D3(BJ)": 1.73, "CCSD(T)": 1.63}, {"member": "e⁻ + HfCl3 → HfCl2 + Cl⁻", "note": "In the reference determinant of CCSD(T), HfCl2 is a mixture of spins (⟨S²⟩ is 0.51, against 0.00 for a pure singlet), which makes CCSD(T) and B2GP-PLYP-D3(BJ) less sure.", "ωB97M-V": 1.46, "PBE0-D3(BJ)": 1.72, "r²SCAN-D4": 1.85, "B2GP-PLYP-D3(BJ)": 1.7, "CCSD(T)": 1.57}, {"member": "e⁻ + HfCl4 → HfCl3 + Cl⁻", "ωB97M-V": 1.64, "PBE0-D3(BJ)": 1.66, "r²SCAN-D4": 1.67, "B2GP-PLYP-D3(BJ)": 1.74, "CCSD(T)": 1.67}], "agreement": {"margin": 0.05, "all methods": {"on_each_member's_sign": {"agree": 4, "disagree": 0}, "on_each_pair's_order": {"agree": 1, "disagree": 1, "too_close_to_tell": 4}}, "PBE0-D3(BJ) against ωB97M-V": {"on_each_member's_sign": {"agree": 4, "disagree": 0}, "on_each_pair's_order": {"agree": 2, "disagree": 1, "too_close_to_tell": 3}, "mean_difference": 0.0925, "mean_absolute_difference_as_percent_of_the_mean_size": 5.9, "mean_absolute_difference_in_changes_between_members_as_percent_of_their_mean_size": 96.2}, "r²SCAN-D4 against ωB97M-V": {"on_each_member's_sign": {"agree": 4, "disagree": 0}, "on_each_pair's_order": {"agree": 2, "disagree": 1, "too_close_to_tell": 3}, "mean_difference": 0.158, "mean_absolute_difference_as_percent_of_the_mean_size": 10.1, "mean_absolute_difference_in_changes_between_members_as_percent_of_their_mean_size": 152.6}, "B2GP-PLYP-D3(BJ) against ωB97M-V": {"on_each_member's_sign": {"agree": 4, "disagree": 0}, "on_each_pair's_order": {"agree": 2, "disagree": 0, "too_close_to_tell": 4}, "mean_difference": 0.12, "mean_absolute_difference_as_percent_of_the_mean_size": 7.7, "mean_absolute_difference_in_changes_between_members_as_percent_of_their_mean_size": 71.8}, "CCSD(T) against ωB97M-V": {"on_each_member's_sign": {"agree": 4, "disagree": 0}, "on_each_pair's_order": {"agree": 3, "disagree": 0, "too_close_to_tell": 3}, "mean_difference": 0.05, "mean_absolute_difference_as_percent_of_the_mean_size": 4.5, "mean_absolute_difference_in_changes_between_members_as_percent_of_their_mean_size": 66.7}}}, {"quantity": "the threshold at 0 K of dissociative ionisation, in eV", "methods_and_checks": ["A threshold is the least energy that an electron has to bring for the parts at rest, with no barrier or resonance calculated, and a negative one means that the step gives out energy. Single points in PySCF, in a triple-zeta basis with diffuse functions (quadruple zeta for CCSD(T)), on ωB97X-D3(BJ) structures, with a shared spin–orbit shift and, unless the value is vertical, zero-point energy. A member may never have been made. Each ion has the lowest form that any start reached. Other isomers weren't searched for, and may lie lower. The check that follows covers only the members that are marked as within it. On 16 measured thresholds of dissociative ionisation (of halomethanes, three hydrides and three carbonyls), ωB97M-V is off by a mean of 0.25 eV (2.1%), which passes the limit of 3% that was set beforehand, as do its trends."], "members": [{"member": "e⁻ + HfCl → Hf⁺ + Cl + 2 e⁻", "note": "The spin–orbit shift, which is only rough for a transition metal's ions, is 0.19 eV for this value. In the reference determinant of B2GP-PLYP-D3(BJ), HfCl is a mixture of spins (⟨S²⟩ is 0.90, against 0.75 for a pure doublet), which makes B2GP-PLYP-D3(BJ) less sure. Its own record has more doubts.", "ωB97M-V": 11.53, "PBE0-D3(BJ)": 11.62, "r²SCAN-D4": 11.66, "B2GP-PLYP-D3(BJ)": 11.58, "CCSD(T)": 11.55}, {"member": "e⁻ + HfCl2 → HfCl⁺ + Cl + 2 e⁻", "note": "In the reference determinant of CCSD(T), HfCl2 is a mixture of spins (⟨S²⟩ is 0.51, against 0.00 for a pure singlet), which makes CCSD(T) and B2GP-PLYP-D3(BJ) less sure. In ωB97M-V, HfCl⁺ is a mixture of spins (⟨S²⟩ is 0.39, against 0.00 for a pure singlet), and no energy is corrected for that.", "ωB97M-V": 12.24, "PBE0-D3(BJ)": 12.17, "r²SCAN-D4": 12.23, "B2GP-PLYP-D3(BJ)": 12.21, "CCSD(T)": 12.23}, {"member": "e⁻ + HfCl3 → HfCl2⁺ + Cl + 2 e⁻", "ωB97M-V": 12.71, "PBE0-D3(BJ)": 12.64, "r²SCAN-D4": 12.76, "B2GP-PLYP-D3(BJ)": 12.68, "CCSD(T)": 12.71}, {"member": "e⁻ + HfCl4 → HfCl3⁺ + Cl + 2 e⁻", "ωB97M-V": 13.0, "PBE0-D3(BJ)": 12.93, "r²SCAN-D4": 13.02, "B2GP-PLYP-D3(BJ)": 13.01, "CCSD(T)": 13.0}], "agreement": {"margin": 0.05, "all methods": {"on_each_member's_sign": {"agree": 4, "disagree": 0}, "on_each_pair's_order": {"agree": 6, "disagree": 0}}, "PBE0-D3(BJ) against ωB97M-V": {"on_each_member's_sign": {"agree": 4, "disagree": 0}, "on_each_pair's_order": {"agree": 6, "disagree": 0}, "mean_difference": -0.03, "mean_absolute_difference_as_percent_of_the_mean_size": 0.6, "mean_absolute_difference_in_changes_between_members_as_percent_of_their_mean_size": 9.8}, "r²SCAN-D4 against ωB97M-V": {"on_each_member's_sign": {"agree": 4, "disagree": 0}, "on_each_pair's_order": {"agree": 6, "disagree": 0}, "mean_difference": 0.0475, "mean_absolute_difference_as_percent_of_the_mean_size": 0.4, "mean_absolute_difference_in_changes_between_members_as_percent_of_their_mean_size": 9.2}, "B2GP-PLYP-D3(BJ) against ωB97M-V": {"on_each_member's_sign": {"agree": 4, "disagree": 0}, "on_each_pair's_order": {"agree": 6, "disagree": 0}, "mean_difference": 0.0, "mean_absolute_difference_as_percent_of_the_mean_size": 0.2, "mean_absolute_difference_in_changes_between_members_as_percent_of_their_mean_size": 5.7}, "CCSD(T) against ωB97M-V": {"on_each_member's_sign": {"agree": 4, "disagree": 0}, "on_each_pair's_order": {"agree": 6, "disagree": 0}, "mean_difference": 0.0025, "mean_absolute_difference_as_percent_of_the_mean_size": 0.1, "mean_absolute_difference_in_changes_between_members_as_percent_of_their_mean_size": 1.8}}}, {"quantity": "the threshold at 0 K of dissociative attachment, with the electron on what remains, in eV", "methods_and_checks": ["A threshold is the least energy that an electron has to bring for the parts at rest, with no barrier or resonance calculated, and a negative one means that the step gives out energy. Single points in PySCF, in a triple-zeta basis with diffuse functions (quadruple zeta for CCSD(T)), on ωB97X-D3(BJ) structures, with a shared spin–orbit shift and, unless the value is vertical, zero-point energy. A member may never have been made. Each ion has the lowest form that any start reached. Other isomers weren't searched for, and may lie lower. Thresholds of attachment aren't checked against measurements."], "members": [{"member": "e⁻ + HfCl2 → HfCl⁻ + Cl", "note": "In the reference determinant of CCSD(T), HfCl2 is a mixture of spins (⟨S²⟩ is 0.51, against 0.00 for a pure singlet), which makes CCSD(T) and B2GP-PLYP-D3(BJ) less sure.", "ωB97M-V": 4.93, "PBE0-D3(BJ)": 4.74, "r²SCAN-D4": 4.8, "B2GP-PLYP-D3(BJ)": 4.88, "CCSD(T)": 4.78}, {"member": "e⁻ + HfCl3 → HfCl2⁻ + Cl", "ωB97M-V": 3.79, "PBE0-D3(BJ)": 3.96, "r²SCAN-D4": 4.18, "B2GP-PLYP-D3(BJ)": 3.86, "CCSD(T)": 3.75}, {"member": "e⁻ + HfCl4 → HfCl3⁻ + Cl", "ωB97M-V": 3.89, "PBE0-D3(BJ)": 3.98, "r²SCAN-D4": 4.14, "B2GP-PLYP-D3(BJ)": 3.92, "CCSD(T)": 3.75}], "agreement": {"margin": 0.05, "all methods": {"on_each_member's_sign": {"agree": 3, "disagree": 0}, "on_each_pair's_order": {"agree": 2, "disagree": 0, "too_close_to_tell": 1}}, "PBE0-D3(BJ) against ωB97M-V": {"on_each_member's_sign": {"agree": 3, "disagree": 0}, "on_each_pair's_order": {"agree": 2, "disagree": 0, "too_close_to_tell": 1}, "mean_difference": 0.0233, "mean_absolute_difference_as_percent_of_the_mean_size": 3.6, "mean_absolute_difference_in_changes_between_members_as_percent_of_their_mean_size": 31.6}, "r²SCAN-D4 against ωB97M-V": {"on_each_member's_sign": {"agree": 3, "disagree": 0}, "on_each_pair's_order": {"agree": 2, "disagree": 0, "too_close_to_tell": 1}, "mean_difference": 0.17, "mean_absolute_difference_as_percent_of_the_mean_size": 6.1, "mean_absolute_difference_in_changes_between_members_as_percent_of_their_mean_size": 45.6}, "B2GP-PLYP-D3(BJ) against ωB97M-V": {"on_each_member's_sign": {"agree": 3, "disagree": 0}, "on_each_pair's_order": {"agree": 3, "disagree": 0}, "mean_difference": 0.0167, "mean_absolute_difference_as_percent_of_the_mean_size": 1.2, "mean_absolute_difference_in_changes_between_members_as_percent_of_their_mean_size": 10.5}, "CCSD(T) against ωB97M-V": {"on_each_member's_sign": {"agree": 3, "disagree": 0}, "on_each_pair's_order": {"agree": 2, "disagree": 0, "too_close_to_tell": 1}, "mean_difference": -0.11, "mean_absolute_difference_as_percent_of_the_mean_size": 2.6, "mean_absolute_difference_in_changes_between_members_as_percent_of_their_mean_size": 9.6}}}]}